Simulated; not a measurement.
{"formula": "Y2PdCuAl4", "space_group": "Amm2", "property": "plasma frequency and Fermi velocity", "method": {"name": "r²SCAN", "program": "The DFT code and BoltzTraP2 26.3.1", "known_error": "In our tests on 28 metals, its plasma frequencies missed the measured ones by 13% in the median and were mostly too high, most of all in the magnets Fe and FeSn, at 1.7 and 2.6 times the measured."}, "notes": ["BoltzTraP2 interpolated the bands from 630 irreducible k-points. The sums over the Fermi surface are at 300 K, without spin–orbit coupling. The plasma frequency is Drude's, unscreened. All electrons are taken to have one mean free path λ, which isn't calculated. Correlations that make electrons heavier are left out."], "structure": {"cell": {"a": 6.823, "b": 4.244, "c": 10.228}, "sites": [["Y", "2a", 0, 0, 0], ["Y", "2b", 0.5, 0, 0.14], ["Pd", "2a", 0, 0, 0.2807], ["Cu", "2b", 0.5, 0, 0.8591], ["Al", "4c", 0.1991, 0, 0.7155], ["Al", "4c", 0.3065, 0, 0.4258]], "relaxed_in": "r²SCAN", "starting_structure": "a calculated one from the Open Quantum Materials Database"}, "values": {"plasma_frequency_eV": 3.28, "rms_fermi_velocity_1e5_m_per_s": 5.54, "resistivity_times_mean_free_path_1e-16_ohm_m2": 26.3, "lowest_plasma_frequency_eV": 2.27, "highest_plasma_frequency_eV": 3.92, "resistivity_times_mean_free_path_along_best_axis_1e-16_ohm_m2": 18.5, "resistivity_times_mean_free_path_along_worst_axis_1e-16_ohm_m2": 47.3}, "ground_state": {"method": "r²SCAN", "program": "dft", "energy_above_hull_meV_per_atom": 7, "magnetic_order": "none"}, "notes_on_the_results": {"notes": ["The plasma frequency is 3.92 eV along b, 3.44 along c and 2.27 along a, with a root mean square of 3.28. On their own k-mesh, these sums have 0.25 states per eV and atom at the Fermi level.", "The resistivity times λ is 18.5 × 10⁻¹⁶ Ω m² along b, 25.7 along c and 47.3 along a, with a harmonic mean of 26.3."]}, "run_times": {"this_property": ["r²SCAN single point with band energies (8 atoms, 288 k-points, bands at 102 k-points): 17 s on 4 vCPUs (AMD EPYC).", "r²SCAN single point with band energies, 4 runs (8 atoms, 288 k-points): from 9 s (bands at 261 k-points) to 15 s (bands at 320 k-points) on 16 vCPUs (AMD EPYC), summing to 50 s.", "BoltzTraP2, band interpolation and Boltzmann transport, 3 runs (8 atoms): from 4 s (4 bands, 102 irreducible k-points) to 5 s (6 bands, 261 irreducible k-points) on 4 vCPUs (AMD EPYC), summing to 13 s.", "Together these used 15 vCPU-minutes."]}}